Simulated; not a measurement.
{"series": "the O 1s line of O that is bonded to two Ga and one Al at an interface, from that of the amorphous Al₂O₃ there, by the stack", "what_changes": "the stack, and the atom's own place and strain", "about": "These values are gathered from the members' own records, and the series may have further members that aren't given here. A pair of members is compared in the methods that have both. The methods disagree on it if two put it in opposite orders, each by more than any stated margin, and it's otherwise too close to tell if one is within that margin. Signs are counted likewise. A percentage is null where the mean size is within the margin. Agreement between methods doesn't show that they're right.", "quantities": [{"quantity": "its shift, in eV", "methods_and_checks": [{"for": ["O101 in a stack of Al₂O₃ on Ga-terminated GaSb(001), 0.4 Å into the GaSb from interface 2", "O103 in a stack of Al₂O₃ on Ga-terminated GaSb(001), 0.5 Å into the amorphous Al₂O₃ from interface 2"], "about": "XPS binding energies by ΔSCF in VASP 6.6.1, with plane waves to 420 eV and PAW potentials, in the screened hybrid HSE06, the meta-GGA r²SCAN and the GGA PBEsol, each self-consistent. A binding energy is the total energy with one core electron taken from one atom, less the ground state's, with the atoms held. The valence electrons relax about the hole. The hole is spherical and has no spin, and the other core electrons are frozen, so there are no multiplets, spin–orbit splittings, satellites or widths. The structures were relaxed beforehand in our DFT code's HSE06. The runs have the one k-point (¼, ¼, ¼). The electron leaves the cell, and the hole's periodic images are removed by this study's own solution of Komsa and Pasquarello's model, with the layers' calculated optical permittivities. That leaves a lone hole at its nearest interface, with the thick layer on each side going on for ever, and with any layer of under 8.5 Å between them as it is. No layer has free carriers. Each binding energy is calculated as a difference from the same line in a gas, and put on an absolute scale by the measured O 1s at 539.9 eV in H₂O (as given in Huang, J. Chem. Theory Comput., 20, 7990, 2024). A shift uses no measured value. The valence edge of GaSb is its bulk's, at the layer's middle in the clean stack, in each functional's own bands, and a crystal's includes spin–orbit coupling. Its distance from this cell's last filled level is our DFT code's, with r²SCAN's for PBEsol. A measurement from the Fermi level is higher by that level's height over the edge. Against measurements, this study's HSE06 values (r²SCAN's at metals) were off on average by 0.32 eV (28.4%) in 55 shifts of atoms at interfaces or defects (with the right sign in 50 of the 51 of 0.3 eV or more), 0.33 eV (12.1%) in 16 shifts between layers (with the right sign in 16 of the 16 of 0.3 eV or more) and 0.42 eV (42% of a typical shift of 1 eV) in 38 lines counted from another element's or from a metal's Fermi level. Our marks are 25% with nine right signs in ten for each of the first two groups, and 0.5 eV for the third. By those, the first misses. Without GeO₂'s values, whose miss led us to change Ge's PAW file, the first group was 0.29 eV (26.6%) off, and the first misses. 49 more measured values have no calculated one. A measured peak's assignment to a bonding is itself often inferred, and some were measured on another shell, as Ga's and Ge's 3d. Of the shifts in the first two groups, O's 12 were 0.50 eV (32.1%) off. As a test of the frozen core, HSE06's shifts between gas molecules were set against all-electron ΔSCF in PySCF: O 1s was, on average over 15 shifts, 0.02 eV (1%) off. Each value is one atom's, in one small model, and atoms of one bonding differ by a few tenths of an eV in a glass. The core is frozen but for the hole."}, {"for": ["O118 in a stack of Al₂O₃ on Ga-terminated GaAs(001), at interface 2"], "about": "XPS binding energies by ΔSCF in VASP 6.6.1, with plane waves to 420 eV and PAW potentials, in the screened hybrid HSE06, the meta-GGA r²SCAN and the GGA PBEsol, each self-consistent. A binding energy is the total energy with one core electron taken from one atom, less the ground state's, with the atoms held. The valence electrons relax about the hole. The hole is spherical and has no spin, and the other core electrons are frozen, so there are no multiplets, spin–orbit splittings, satellites or widths. The structures were relaxed beforehand in our DFT code's HSE06. The runs have the one k-point (¼, ¼, ¼). The electron leaves the cell, and the hole's periodic images are removed by this study's own solution of Komsa and Pasquarello's model, with the layers' calculated optical permittivities. That leaves a lone hole at its nearest interface, with the thick layer on each side going on for ever, and with any layer of under 8.5 Å between them as it is. No layer has free carriers. Each binding energy is calculated as a difference from the same line in a gas, and put on an absolute scale by the measured O 1s at 539.9 eV in H₂O (as given in Huang, J. Chem. Theory Comput., 20, 7990, 2024). A shift uses no measured value. The valence edge of GaAs is its bulk's, at the layer's middle in the clean stack, in each functional's own bands, and a crystal's includes spin–orbit coupling. Its distance from this cell's last filled level is our DFT code's, with r²SCAN's for PBEsol. A measurement from the Fermi level is higher by that level's height over the edge. Against measurements, this study's HSE06 values (r²SCAN's at metals) were off on average by 0.32 eV (28.4%) in 55 shifts of atoms at interfaces or defects (with the right sign in 50 of the 51 of 0.3 eV or more), 0.33 eV (12.1%) in 16 shifts between layers (with the right sign in 16 of the 16 of 0.3 eV or more) and 0.42 eV (42% of a typical shift of 1 eV) in 38 lines counted from another element's or from a metal's Fermi level. Our marks are 25% with nine right signs in ten for each of the first two groups, and 0.5 eV for the third. By those, the first misses. Without GeO₂'s values, whose miss led us to change Ge's PAW file, the first group was 0.29 eV (26.6%) off, and the first misses. 49 more measured values have no calculated one. A measured peak's assignment to a bonding is itself often inferred, and some were measured on another shell, as Ga's and Ge's 3d. Of the shifts in the first two groups, O's 12 were 0.50 eV (32.1%) off. As a test of the frozen core, HSE06's shifts between gas molecules were set against all-electron ΔSCF in PySCF: O 1s was, on average over 15 shifts, 0.02 eV (1%) off. Each value is one atom's, in one small model, and atoms of one bonding differ by a few tenths of an eV in a glass. The core is frozen but for the hole."}, {"for": ["O225 in a stack of amorphous Al₂O₃ on amorphous InGa₃Zn₂O₈, 0.5 Å into the amorphous Al₂O₃ from interface 1"], "about": "XPS binding energies by ΔSCF in VASP 6.6.1, with plane waves to 420 eV and PAW potentials, in the screened hybrid HSE06, the meta-GGA r²SCAN and the GGA PBEsol, each self-consistent. A binding energy is the total energy with one core electron taken from one atom, less the ground state's, with the atoms held. The valence electrons relax about the hole. The hole is spherical and has no spin, and the other core electrons are frozen, so there are no multiplets, spin–orbit splittings, satellites or widths. The structures were relaxed beforehand in our DFT code's HSE06. The runs have the one k-point (¼, ¼, ¼). The electron leaves the cell, and the hole's periodic images are removed by this study's own solution of Komsa and Pasquarello's model, with the layers' calculated optical permittivities. That leaves a lone hole at its nearest interface, with the thick layer on each side going on for ever, and with any layer of under 8.5 Å between them as it is. No layer has free carriers. Each binding energy is calculated as a difference from the same line in a gas, and put on an absolute scale by the measured O 1s at 539.9 eV in H₂O (as given in Huang, J. Chem. Theory Comput., 20, 7990, 2024). A shift uses no measured value. The valence edge of amorphous InGa₃Zn₂O₈ is its bulk's, at the layer's middle in the clean stack, in each functional's own bands, and a crystal's includes spin–orbit coupling. Its distance from this cell's last filled level is our DFT code's, with r²SCAN's for PBEsol. A measurement from the Fermi level is higher by that level's height over the edge. Against measurements, this study's HSE06 values (r²SCAN's at metals) were off on average by 0.32 eV (28.4%) in 55 shifts of atoms at interfaces or defects (with the right sign in 50 of the 51 of 0.3 eV or more), 0.33 eV (12.1%) in 16 shifts between layers (with the right sign in 16 of the 16 of 0.3 eV or more) and 0.42 eV (42% of a typical shift of 1 eV) in 38 lines counted from another element's or from a metal's Fermi level. Our marks are 25% with nine right signs in ten for each of the first two groups, and 0.5 eV for the third. By those, the first misses. Without GeO₂'s values, whose miss led us to change Ge's PAW file, the first group was 0.29 eV (26.6%) off, and the first misses. 49 more measured values have no calculated one. A measured peak's assignment to a bonding is itself often inferred, and some were measured on another shell, as Ga's and Ge's 3d. Of the shifts in the first two groups, O's 12 were 0.50 eV (32.1%) off. As a test of the frozen core, HSE06's shifts between gas molecules were set against all-electron ΔSCF in PySCF: O 1s was, on average over 15 shifts, 0.02 eV (1%) off. Each value is one atom's, in one small model, and atoms of one bonding differ by a few tenths of an eV in a glass. The core is frozen but for the hole."}], "members": [{"member": "O101 in a stack of Al₂O₃ on Ga-terminated GaSb(001), 0.4 Å into the GaSb from interface 2", "HSE06": -2.05, "r²SCAN": -2.07}, {"member": "O103 in a stack of Al₂O₃ on Ga-terminated GaSb(001), 0.5 Å into the amorphous Al₂O₃ from interface 2", "HSE06": -0.79, "r²SCAN": -0.87}, {"member": "O118 in a stack of Al₂O₃ on Ga-terminated GaAs(001), at interface 2", "HSE06": -0.55, "r²SCAN": -0.6, "PBEsol": -0.6}, {"member": "O225 in a stack of amorphous Al₂O₃ on amorphous InGa₃Zn₂O₈, 0.5 Å into the amorphous Al₂O₃ from interface 1", "HSE06": 0.09, "r²SCAN": 0.01, "PBEsol": 0.03}], "agreement": {"margin": 0.1, "all methods": {"on_each_member's_sign": {"agree": 3, "disagree": 0, "too_close_to_tell": 1}, "on_each_pair's_order": {"agree": 6, "disagree": 0}}, "r²SCAN against HSE06": {"on_each_member's_sign": {"agree": 3, "disagree": 0, "too_close_to_tell": 1}, "on_each_pair's_order": {"agree": 6, "disagree": 0}, "mean_difference": -0.0575, "mean_absolute_difference_as_percent_of_the_mean_size": 6.6, "mean_absolute_difference_in_changes_between_members_as_percent_of_their_mean_size": 3.2}, "PBEsol against HSE06": {"on_each_member's_sign": {"agree": 1, "disagree": 0, "too_close_to_tell": 1}, "on_each_pair's_order": {"agree": 1, "disagree": 0}, "mean_difference": -0.055, "mean_absolute_difference_as_percent_of_the_mean_size": 17.2, "mean_absolute_difference_in_changes_between_members_as_percent_of_their_mean_size": 1.6}}}]}